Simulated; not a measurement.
{"formula": "Sr4MnTiO8", "space_group": "Cmmm", "property": "lattice thermal conductivity", "of": {"temperature_K": 600}, "method": {"name": "the phonons' Boltzmann equation with three-phonon, four-phonon and isotope scattering but none by spins, and wave-like tunnelling between branches, on forces from r²SCAN+U", "program": "The DFT code, phono3py 4.13 and FourPhonon 1.3, with our own scripts for the force constants", "known_error": "In our test of r²SCAN near 300 K on 7 crystals with such strongly damped phonons, it was typically a factor of 1.4 from the measured value, and mostly too low. None of those was a metal or a magnet, or held hydrogen."}, "notes": ["The crystal is taken as perfectly ordered, and any mixing of its elements on one kind of site, as in a solid solution, would usually lower the conductivity, and greatly if their masses differ widely.", "The conductivity is a mean over directions, for the perfect lattice as it is at 0 K, whether or not that survives to this temperature.", "The force constants were fitted to the forces in 50 randomly displaced supercells, with Born charges found by perturbation theory with PBEsol+U, on the crystal as relaxed in that, with a U of 3.9 eV on Mn.", "The strongest bonds set the cubic forces' share, which says little of a loosely held atom.", "The carriers' medians are weighted by the heat that each mode carries, and that of the free path needn't be the product of the other two. These medians follow whichever modes still carry the heat, so more scattering can raise them.", "Branches are counted from the lowest at each wavevector.", "The phonons' mesh has 486 wavevectors, and a listed mode's share of the heat is that of all its equivalent wavevectors together. The modes nearest Γ also stand for the longer waves that the mesh misses, so their shares, and those of the lowest frequencies, depend on the mesh.", "Tunnelling between branches is in the conductivity, and is left out of the shares of the heat and of the medians.", "An element's sites are numbered in the order in which the structure lists them.", "The heat capacity and the diffusivity too are the vibrations' alone.", "Wavevectors q are in the reciprocal axes of the conventional cell. After ≡ comes the shortest equivalent one.", "The remaining notes are on the crystal's structure and ground state.", "In our tests on oxides, the gap in r²SCAN with a U missed measured ones by 0.5 eV on average, and was about as often too wide as too narrow.", "r²SCAN+U can choose the wrong magnetic order, or give one to a crystal that really has none."], "caution": "Some of these results are doubtful; see the notes after them.", "values": {"conductivity_W_per_m_K": 3.9, "conductivity_by_axis_W_per_m_K": {"a": 4.2, "b": 3.2, "c": 4.2}, "isotopically_pure_conductivity_W_per_m_K": 3.9, "conductivity_in_100_nm_grains_W_per_m_K": 3.1, "conductivity_by_axis_within_one_100_nm_grain_W_per_m_K": {"a": 3.5, "b": 2.4, "c": 3.4}, "frequency_below_which_heat_is_carried_in_100_nm_grains_cm-1": {"50%": 91, "90%": 383}, "percent_of_heat_by_the_lowest_three_branches_in_100_nm_grains": 60, "lattice_thermal_diffusivity_mm2_per_s": 1.3, "isochoric_heat_capacity_MJ_per_m3_K": 2.96, "heat_carriers": {"median_free_path_nm": 18, "median_speed_km_per_s": 3.7, "median_lifetime_ps": 5.0, "percent_of_heat_capacity_that_carries_half_the_heat": 0.62}, "frequency_below_which_heat_is_carried_cm-1": {"50%": 75, "90%": 354}, "percent_of_heat_by_frequency_cm-1": {"0 to 50": 27, "50 to 100": 37, "100 to 150": 11, "150 to 200": 5, "200 to 250": 4, "250 to 300": 3, "300 to 350": 3, "350 to 400": 4, "400 to 450": 2, "over 450": 4}, "percent_of_heat_by_branch": {"1": 24, "2": 20, "3": 24, "4": 1, "5": 1, "6": 1, "7 to 42": 29}, "modes_that_carry_the_most_heat": [{"branch": 3, "at": "q = (1/9, 1/3, 1/9)", "equivalent_wavevectors": 8, "frequency_cm-1": 86, "speed_km_per_s": 6.2, "lifetime_ps": 6.9, "percent_of_heat": 4.4}, {"branch": 3, "at": "q = (1/9, 1/3, 0)", "equivalent_wavevectors": 4, "frequency_cm-1": 74, "speed_km_per_s": 6.2, "lifetime_ps": 7.1, "percent_of_heat": 2.6}, {"branch": 2, "at": "q = (0, 1/3, 0)", "equivalent_wavevectors": 2, "frequency_cm-1": 33, "speed_km_per_s": 3.5, "lifetime_ps": 32, "percent_of_heat": 2.5}, {"branch": 1, "at": "q = (0, 0, 1/9)", "equivalent_wavevectors": 2, "frequency_cm-1": 25, "speed_km_per_s": 3.7, "lifetime_ps": 41, "percent_of_heat": 2.5}, {"branch": 3, "at": "q = (1/9, 0, 1/9)", "equivalent_wavevectors": 4, "frequency_cm-1": 66, "speed_km_per_s": 6.4, "lifetime_ps": 7.4, "percent_of_heat": 2.5}, {"branch": 3, "at": "q = (0, 0, 1/9)", "equivalent_wavevectors": 2, "frequency_cm-1": 48, "speed_km_per_s": 6.7, "lifetime_ps": 12, "percent_of_heat": 2.5}, {"branch": 3, "at": "q = (0, 1/3, 1/9)", "equivalent_wavevectors": 4, "frequency_cm-1": 74, "speed_km_per_s": 6.2, "lifetime_ps": 6.7, "percent_of_heat": 2.5}, {"branch": 3, "at": "q = (1/9, 0, 0)", "equivalent_wavevectors": 2, "frequency_cm-1": 48, "speed_km_per_s": 6.7, "lifetime_ps": 11, "percent_of_heat": 2.3}], "heat_capacity_weighted_anharmonic_linewidth_percent_of_frequency": 5.0, "cubic_forces_at_classical_thermal_displacements_percent_of_harmonic": 18, "four_phonon_percent_of_heat_carrying_phonons_scattering": 12, "tunnelling_percent_of_conductivity": 16}, "structure": {"cell": {"a": 5.424, "b": 12.557, "c": 5.423}, "sites": [["Sr", "4i", 0, 0.3544, 0], ["Sr", "4j", 0, 0.1445, 0.5], ["Mn", "2a", 0, 0, 0], ["Ti", "2c", 0.5, 0, 0.5], ["O", "4i", 0, 0.1553, 0], ["O", "4j", 0, 0.342, 0.5], ["O", "8o", 0.2466, 0, 0.2461]], "relaxed_in": "r²SCAN+U (U = 1.7 eV on Mn and 1.4 eV on Ti)", "starting_structure": "a calculated one, made by putting other elements into a structure from the Materials Project or the Crystallography Open Database and relaxing it with the learned potential PET-OMat"}, "ground_state": {"method": "r²SCAN+U", "program": "dft", "energy_above_hull_meV_per_atom": 0, "magnetic_order": "antiferromagnetic"}, "notes_on_the_results": {"notes": ["The forces are those of the antiferromagnetic state that was calculated, at 0 K. Its spins then have less symmetry than the crystal, so the fit averages the force constants over their domains, and misses the harmonic forces by 1.2%. Heat that the spins carry is left out, and so is their scattering of phonons. That scattering would lower the lattice's part, above all where the spins are disordered. In our test at 300 K, MnF₂, MnO and MnTe, and NiO and Fe₂O₃ with a U, came out at 0.7 to 1.4 times their measured conductivities, but Cr₂O₃ at 3.4 times.", "The conductivity would be 13% higher without four-phonon scattering, and 1% lower in the relaxation-time approximation.", "Our own correction for the longest sound waves, which phono3py's mesh samples poorly, gives 13% of the conductivity.", "The grains' walls are taken to scatter every phonon. The conductivity in grains includes 0.61 W/(m K) of tunnelling, which was calculated again with the walls' scattering added to the modes' widths. The values by axis within one grain include tunnelling.", "Tunnelling isn't calculated again for the mean values without four-phonon scattering and with one isotope of each element, but is held at 0.61 W/(m K).", "By the fitted force constants, the lowest optical mode at Γ is 123 cm⁻¹, moving the atoms mostly along a, with 95% of its kinetic energy on Sr (50% on Sr1 and 44% on Sr2); and the lowest mode of the waves that double the cell, at the zone-boundary point q = (1, 0, 0) ≡ (0, 1, 0), is 74 cm⁻¹, with 61% of its kinetic energy on Sr (31% on Sr2 and 30% on Sr1), 19% on O (12% on O3) and 10% on Mn. A mode can be low because its atoms are heavy, so these shares needn't show which atom is held most loosely.", "At 600 K its phonons are strongly damped. Heat then also shifts their frequencies, which is left out, and can change the value by a third or more.", "A separate calculation of its harmonic spectrum, by frozen waves, found no imaginary mode at its own wavevectors."]}, "run_times": {"this_property": ["Drawing of randomly displaced supercells: 2 s on 4 vCPUs (AMD EPYC).", "r²SCAN+U single point, 54 runs (spin-polarised): from 18 s (84 atoms, 4 k-points) to 1.7 min (140 atoms, 6 k-points) on 16 vCPUs (AMD EPYC), summing to 40 min.", "PBEsol+U single point, 2 runs (28 atoms, spin-polarised): 35 s (36 k-points) and 75 s (120 k-points) on 4 vCPUs (Intel Xeon 6975P-C).", "PBEsol+U relaxation (28 atoms, 36 k-points, spin-polarised, 5 steps): 51 s on 4 vCPUs (Intel Xeon Platinum 8488C).", "PBEsol+U single point with band energies, 2 runs (28 atoms, 120 k-points, spin-polarised): 73 s (bands at 11 k-points) and 3.5 min (bands at 48 k-points) on 4 vCPUs.", "PBEsol+U DFPT permittivity and Born charges with their ground state (28 atoms, 45 k-points, 288-point k-mesh for the field's response in a reduced basis, spin-polarised): 4.5 min on one H100 GPU.", "phono3py and FourPhonon, phonon Boltzmann transport with three-phonon scattering and randomly sampled four-phonon processes, after a fit of force constants to given forces (14 atoms, 486 three-phonon q-points): 5.9 min on 16 vCPUs (AMD EPYC).", "Together these used 13 vCPU-hours and 4.5 min of an H100."]}}